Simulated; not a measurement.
{"subject": "Diffusion of one Fe adatom on 4H-SiC(0001), with one H on each top Si atom", "series": ["Adatoms on 4H-SiC(0001), with one H on each top Si atom, in which the adatom changes"], "substrate": "The cell has C₄₈H₂₄Si₄₈ and one adatom, in 10.65 × 10.65 Å at 120°, and is 26.3 Å high. The slab was cut from the bulk crystal, with 4 bilayers and an H-capped back. The lowest bilayer and its H are held. Its lattice constants are r²SCAN+rVV10's. It ends on a hexagonally stacked bilayer, which is one of this polytype's two sorts of terrace. The clean slab was relaxed in each semilocal method, also from one random shake, which found nothing lower by over 0.02 eV.", "method": {"r²SCAN+rVV10": "Plane-wave PAW in the DFT code, with a cutoff of 510 eV (the middle of a smooth one), 2 × 2 k-points centred on Γ, Gaussian smearing of 0.01 eV extrapolated to zero, and a dipole correction. Spin is collinear, with a free moment. Each site and saddle is converged to 0.03 eV/Å on DFT's own forces, and each saddle's DFT curvature along its path is negative or nearly zero, unless a doubt says otherwise. Forces had an SCF tolerance of 1e-6 eV an atom, which is looser than the default. Each energy had the default, and the program's search for lower electronic states.", "rev-vdW-DF2": "Converged in the same way in the same cell, with a cutoff of 510 eV. Its points began at r²SCAN+rVV10's, and it had no search of its own for other sites or paths.", "PBEsol": "Converged in the same way in the same cell, with a cutoff of 510 eV. r²SCAN+rVV10's points didn't give its barriers, so it had a search of its own, from those paths.", "HSE06+D3(BJ)": "Single points on r²SCAN+rVV10's structures, at 510 eV, with the search for lower electronic states. D3 has its published weights, under which its coefficients can jump along a path, so the barriers are HSE06's without it. Only each route's highest saddle was repeated.", "search": "The learned potential PET-OMat-S v1.0.0 and then PET-MAD-S v1.6.0, corrected to this case's 88 r²SCAN+rVV10 points, proposed the structures. From 6 unlike places it found 2 sites and traced 3 paths between sites. Exchange with the surface's atoms isn't covered. Every energy here is DFT's, but which sites a saddle joins, and the stability of each point in other directions, rest on that corrected potential. Two uncorrected potentials also relaxed starts on and between the surface's caps, and gave no new low site. Further rounds let routes stop at minima beneath the surface that lie above the lowest site, but DFT converged no lower route, so the sites and routes are the earlier rounds'.", "left_out": "The energies have no zero-point or thermal part, and no spin–orbit coupling. The cell is neutral, and the surface has no defects but those named."}, "known_errors": ["Against 87 measured barriers on flat faces, mostly of metals, r²SCAN+rVV10's median error is 26% (0.08 eV), more often too high than too low, which misses our mark of 20%. Between cases that share an adatom or a substrate and differ by over 0.1 eV, it has the right order in 169 of 186 pairs, with a mean error of 47% of the mean difference. The measurements have errors too, and those of different laboratories sometimes differ severalfold. Only 9 of them aren't on metals (Ge(001), Si(001), TiO2(110), graphene), and there the median error is 31% (0.09 eV), or 26% in PBEsol.", "Against 26 measured adsorption energies of metal atoms, nearly all on metals, r²SCAN+rVV10's median error is 26% (0.53 eV; always guessing the measured median gives 15%), and it binds too strongly in 21. That misses our mark of 10%.", "A harder search from other starts, begun on another potential, was made for 19 random cases of this sort (4 slower ones, on the less symmetric faces above all, had not ended, and may do worse). It changed 1 of 18 barriers by over 0.03 eV (+0.12 eV), and 3 more had a value in only one of the searches. Rearranged structures are only met by chance, and it met one over 0.1 eV below the usual search's lowest in 4 of those cases. In one its lowest site was 0.1 eV (3%) lower.", "Thicker or wider slabs of this sort weren't tried with an adatom."], "meanings": "An adsorption energy is from the clean slab and the free atom, and is negative where the atom binds. A barrier for hopping is the highest saddle on the lowest route that was found from the adatom's lowest site to a copy of it, less that site's energy. A structure counts as rearranged, and not as a site, if an atom of the slab has left its place, or if the adatom lies over 2 Å below where it would touch the slab from above (by covalent radii). Hydrogen isn't counted in that height, and at a site the hydrogens may have turned, and one may have left its atom, by up to 4.2 Å.", "doubts": ["Some of these results are doubtful; see the notes after them."], "energies_eV": {"barrier for hopping, in the easiest direction": {"r²SCAN+rVV10": 0.759, "rev-vdW-DF2": 0.739, "PBEsol": 0.948, "HSE06": 0.637}, "adsorption energy": {"r²SCAN+rVV10": -1.836, "rev-vdW-DF2": -2.072, "PBEsol": -2.998, "HSE06+D3(BJ)": -0.972}}, "agreement_between_methods": ["The barrier for hopping spans 0.311 eV among these 4 methods, or 40% of their mean size.", "The adsorption energy spans 2.026 eV among these 4 methods, or 103% of their mean size.", "They agree on the sign of each energy that more than one of them gives."], "rates_per_second": {"about": "At 25, 100, 250 and 400 °C, for crossing one copy of that saddle from the site that its barrier counts from, by transition-state theory with no tunnelling or recrossing. Every method takes r²SCAN+rVV10's prefactors, which treat the adatom alone, on a held slab, as a quantum harmonic oscillator. The prefactors haven't been checked against measurements, and an error of 0.1 eV in a barrier changes a rate 49-fold at 25 °C and 5.6-fold at 400 °C.", "hopping, in the easiest direction": {"prefactor": "9.0e12, 8.7e12, 8.5e12, 8.4e12 (from vibrations of 5.7, 8.1 and 8.8 THz at the site, and 6.1 and 8.0 THz across the saddle)", "r²SCAN+rVV10": "1.3e0, 4.9e2, 4.1e5, 1.7e7", "rev-vdW-DF2": "2.9e0, 9.1e2, 6.5e5, 2.5e7", "PBEsol": "8.5e-4, 1.4e0, 6.3e3, 6.7e5", "HSE06": "1.5e2, 2.2e4, 6.2e6, 1.4e8", "fastest_over_slowest": "1.8e5, 1.6e4, 9.9e2, 2.1e2"}}, "routes_in_r²SCAN+rVV10": {"barrier for hopping, in the easiest direction": "Routes of this height span the whole plane. On the corrected potential one of them has 3 moves, of 1.6, 1.6 and 0.3 Å, and advances by (2.7, 1.5) Å."}, "sites_and_saddles_in_r²SCAN+rVV10": {"lowest site": {"nearest_neighbours_A": "2 H at 1.67, 1 H at 1.76, 1 C at 2.19, 2 Si at 2.23, 1 Si at 2.45", "height_over_the_clean_slab's_outermost_atom_A": -0.03, "most_displaced_atom_of_the_slab": "H, by 0.30 Å", "adatom's_Bader_charge_e": 0.24, "adatom's_Hirshfeld_moment_muB": 1.96, "cell's_moment_muB": 2.0, "highest_filled_and_lowest_empty_level_at_the_sampled_k_points_from_the_vacuum_eV": {"r²SCAN+rVV10": [-4.55, -3.23], "HSE06+D3(BJ)": [-5.02, -2.99]}, "atoms_around_the_adatom_A": "Fe 0.00 0.00 0.00; H 0.44 -1.60 0.19; H 0.44 1.59 0.19; H -1.75 0.00 0.08; C -0.21 0.00 -2.18; Si 0.68 -1.52 -1.48; Si 0.68 1.52 -1.48; Si -1.94 0.00 -1.49; H 3.35 0.00 0.05; C 2.46 -1.55 -2.06; C 2.46 1.55 -2.06; Si 3.34 0.00 -1.44; H -1.98 -3.09 0.05; H -1.98 3.10 0.05; C -0.19 -3.07 -2.07; C -0.19 3.08 -2.07; C -2.86 -1.53 -2.05; C -2.86 1.53 -2.05; Si -1.97 -3.07 -1.44; Si -1.97 3.07 -1.44; Si -0.19 0.00 -4.01"}, "saddle of the hop": {"energy_over_the_lowest_site_eV": 0.759, "nearest_neighbours_A": "1 H at 1.61, 1 H at 1.73, 1 H at 1.99, 1 Si at 2.21, 1 Si at 2.46", "height_over_the_clean_slab's_outermost_atom_A": 0.29, "most_displaced_atom_of_the_slab": "H, by 0.49 Å", "adatom's_Bader_charge_e": 0.23, "adatom's_Hirshfeld_moment_muB": 2.16, "cell's_moment_muB": 2.0, "highest_filled_and_lowest_empty_level_at_the_sampled_k_points_from_the_vacuum_eV": {"r²SCAN+rVV10": [-4.21, -2.99], "HSE06+D3(BJ)": [-4.46, -2.75]}, "adatom's_rough_share_of_the_motion_along_the_path": 0.83, "atoms_around_the_adatom_A": "Fe 0.00 0.00 0.00; H 1.45 0.70 0.03; H -1.14 -1.30 -0.19; H -1.12 1.63 -0.26; Si 1.31 0.34 -1.74; Si -1.22 -1.14 -1.80; C 0.53 -1.24 -2.46; Si -1.21 1.81 -1.80; H 1.39 -2.72 -0.30; C 0.53 1.90 -2.45; C -2.17 0.34 -2.44; Si 1.41 -2.75 -1.80; H 1.38 3.40 -0.30; H -3.89 0.33 -0.30; C 3.14 0.34 -2.34; Si 1.41 3.42 -1.80; C -2.13 -2.71 -2.36"}}, "in_the_other_searches": {"PBEsol": {"lowest site": {"nearest_neighbours_A": "2 H at 1.65, 1 H at 1.71, 1 C at 2.16, 2 Si at 2.23, 1 Si at 2.41", "size_of_the_adatom's_moment_muB": 1.86}, "saddle of the easiest hop": {"nearest_neighbours_A": "1 H at 1.61, 1 H at 1.71, 1 H at 1.82, 1 Si at 2.23, 1 Si at 2.42", "size_of_the_adatom's_moment_muB": 2.0}}}, "clean_surface": {"band_edges_on_a_Γ_centred_3x3_mesh_from_the_vacuum_eV": {"r²SCAN+rVV10": [-6.13, -3.29], "HSE06+D3(BJ)": [-6.49, -3.07]}, "the_same_at_the_k_points_of_the_adatom's_runs,_which_can_miss_the_edges": {"r²SCAN+rVV10": [-6.13, -3.29], "HSE06+D3(BJ)": [-6.49, -3.07]}}, "free_atom": {"moment_muB": {"r²SCAN+rVV10": 4.0, "rev-vdW-DF2": 4.0, "PBEsol": 4.0, "HSE06+D3(BJ)": 4.0}}, "notes_on_the_results": {"doubts": ["The search's lowest site opens no bond of the surface's caps. A separate start, with the atom inside one of the surface's bonds to H, gives no value, as it stuck in a high minimum in r²SCAN+rVV10, from which rev-vdW-DF2 relaxed on to a lower structure or spin.", "The search in r²SCAN+rVV10 and PBEsol ended with a site or path that DFT hadn't converged and that might change a barrier.", "In r²SCAN+rVV10 the routes are those of an earlier round of the search. The last round's corrected potential lost one of them, or put its site or top at a point that DFT hadn't converged, within 0.1 eV."]}, "run_times": ["r²SCAN+rVV10 relaxation of a clean slab (120 atoms): 69 s on 16 vCPUs (AMD EPYC).", "search for sites and paths on the learned potential PET-OMat-S v1.0.0 (121 atoms): 76 s on 16 vCPUs (Intel Xeon).", "r²SCAN+rVV10 single points that steer the search in the DFT code, 12 runs (121 atoms): 13 to 26 s each on one H100.", "search for sites and paths on the learned potential PET-MAD-S v1.6.0, corrected to the DFT points so far, 12 runs (121 atoms): 271 to 8,999 s each on 16 vCPUs (AMD EPYC, Intel Xeon).", "r²SCAN+rVV10 points that settle a minimum, and its search for lower states, in the DFT code, 3 runs (121 atoms): 43 to 81 s each on one H100.", "r²SCAN+rVV10 points that settle a saddle, and its search for lower states, in the DFT code, 8 runs (121 atoms): 59 to 165 s each on one H100.", "search for sites between the caps, on the learned potential PET-OMat-S v1.0.0 (121 atoms): 63 s on 16 vCPUs (AMD EPYC).", "search for sites between the caps, on the learned potential PET-MAD-S v1.6.0 (121 atoms): 90 s on 16 vCPUs (AMD EPYC).", "r²SCAN+rVV10 single point of a clean slab, with the search for lower states, in the DFT code (120 atoms): 82 s on 16 vCPUs (AMD EPYC).", "r²SCAN+rVV10 states of a free atom in the DFT code (1 atoms): 74 s on 8 vCPUs (AMD EPYC).", "r²SCAN+rVV10 single point of a clean slab, for its band edges, in the DFT code (120 atoms): 12 s on one H200.", "rev-vdW-DF2 relaxation of a clean slab, 2 runs (120 atoms): 32 to 186 s each on 16 vCPUs (Intel Xeon, Intel Xeon 6975P-C).", "rev-vdW-DF2 points that settle a minimum, and its search for lower states, in the DFT code, 2 runs (121 atoms): 42 to 59 s each on one H100.", "PBEsol relaxation of a clean slab, 2 runs (120 atoms): 14 to 62 s each on 16 vCPUs (AMD EPYC, Intel Xeon 6975P-C).", "PBEsol points that settle a minimum, and its search for lower states, in the DFT code, 3 runs (121 atoms): 49 to 127 s each on one H100.", "r²SCAN+rVV10 single points for the adatom's vibrations in the DFT code, 2 runs (121 atoms): 26 to 31 s each on one H100.", "rev-vdW-DF2 single point of a clean slab, with the search for lower states, in the DFT code (120 atoms): 129 s on 16 vCPUs (Intel Xeon).", "rev-vdW-DF2 states of a free atom in the DFT code (1 atoms): 270 s on 8 vCPUs (AMD EPYC).", "rev-vdW-DF2 points that settle a saddle, and its search for lower states, in the DFT code (121 atoms): 155 s on one H100.", "PBEsol single point of a clean slab, with the search for lower states, in the DFT code (120 atoms): 102 s on 16 vCPUs (Intel Xeon).", "PBEsol states of a free atom in the DFT code (1 atoms): 42 s on 8 vCPUs (AMD EPYC).", "PBEsol points that settle a saddle, and its search for lower states, in the DFT code, 6 runs (121 atoms): 62 to 301 s each on one H100.", "PBEsol single points that steer the search in the DFT code, 3 runs (121 atoms): 12 to 17 s each on one H100.", "HSE06+D3(BJ) single point of a clean slab, with the search for lower states, in the DFT code (120 atoms): 382 s on 32 vCPUs (AMD EPYC).", "HSE06+D3(BJ) states of a free atom in the DFT code (1 atoms): 283 s on 8 vCPUs (Intel Xeon).", "HSE06+D3(BJ) single point of a clean slab, for its band edges, in the DFT code (120 atoms): 96 s on 32 vCPUs (AMD EPYC 9755).", "HSE06+D3(BJ) single points, with the search for lower states, in the DFT code (121 atoms): 78 s on one H100."]}